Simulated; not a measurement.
{"formula": "InVO4", "space_group": "Cmcm", "property": "an insulator's quasiparticle gap, as photoemission measures it", "method": {"name": "G₀W₀, starting from the crystal as relaxed in r²SCAN", "program": "dft", "settings": {"start": "r²SCAN"}, "as_run": ["G₀W₀ from r²SCAN, by the DFT code, on the structure that r²SCAN relaxed in the DFT code, with the screening's full dependence on frequency and without spin–orbit coupling or phonons."], "by_quantity": ["band gap, least direct gap: G₀W₀ from r²SCAN"], "in_general": "One step of many-body perturbation theory corrects a starting functional's band edges for screened exchange and correlation. Excitons, phonons and spin–orbit coupling, which usually lower absorption edges, are left out. Started from r²SCAN it averaged 0.1 eV above 24 simple solids' measured gaps, and started from HSE06 0.3, scattering by 0.2. Those tests extrapolated the basis, where this calculation takes the DFT code's correction for it, and their errors needn't hold where compact d or f levels form a band edge. The DFT code calculates the quasiparticle levels. Our own scripts extrapolate them in k-points, apply the DFT code's correction for the incomplete basis, interpolate the corrections onto the crystal's denser bands, and for heavy atoms may estimate spin–orbit coupling from its effect in r²SCAN."}, "notes": ["G₀W₀ from r²SCAN, by the DFT code, on the structure that r²SCAN relaxed in the DFT code, with the screening's full dependence on frequency and without spin–orbit coupling or phonons."], "caution": "Some of these results are doubtful; see the notes after them.", "values": {"band_gap_by_G₀W₀_from_r²SCAN_in_eV": 5.18, "least_direct_gap_by_G₀W₀_from_r²SCAN_in_eV": 5.18, "excess_of_the_least_direct_gap_over_the_band_gap_by_G₀W₀_from_r²SCAN_in_eV": 0}, "structure": {"cell": {"a": 5.745, "b": 8.523, "c": 6.645}, "sites": [["In", "4a", 0, 0, 0], ["V", "4c", 0, 0.3599, 0.25], ["O", "8f", 0, 0.248, 0.0458], ["O", "8g", 0.2431, 0.9752, 0.25]], "relaxed_in": "r²SCAN", "starting_structure": "a measured one from the Crystallography Open Database"}, "notes_on_the_results": {"notes": ["Band gap by G₀W₀: 5.18 eV, direct, at the zone-boundary point k = (0, 1, 0). Other k-points, in another valley or along a flat band, lie so near an edge in energy that whether the gap is direct is too close to tell. Taken at face value, the valence band is 0.02 eV lower at Γ than at the zone-boundary point k = (0, 1, 0), and the conduction band is 0.01 eV higher at a point near k = (0.25, 1, 0) than at the zone-boundary point k = (0, 1, 0). Here k is in the reciprocal axes of the conventional cell.", "In r²SCAN, G₀W₀'s two edge states lie 3.60 eV apart. With bare exact exchange in place of r²SCAN's exchange and correlation they would lie 15.0 eV apart, so screening takes back 9.8 eV. The quasiparticles' weights Z are 0.75 at the top and 0.76 at the bottom.", "Convergence: 64 k-points, with the screening and the empty bands cut off at 100 eV, give an unconverged 5.36 eV between the final edge states. Extrapolating the mesh, from 32 and 64 points, changes that by −0.01 eV. The DFT code's own correction for the incomplete basis, taken from two further runs on that finer mesh, one without it and one with it and with the program's own choice of bands and screening cutoff, changes those states' separation by −0.17 eV. The numerical error is about ±0.25 eV, mostly from the basis. That error's share from the basis isn't measured for this crystal, but is taken as 40% of the correction, and at least 0.25 eV.", "The compact d levels of V converge very slowly with the basis in GW, so where they form a band edge, the gap rests on the DFT code's correction for that basis, and may be off by a few tenths of an eV. But its accuracy isn't established for V, where the error may be larger. Spin–orbit coupling changes r²SCAN's gap by under 0.02 eV."], "on_the_method": {"caveats": ["The compact d levels of V converge very slowly with the basis in GW, so where they form a band edge, the gap rests on the DFT code's correction for that basis, and may be off by a few tenths of an eV. But its accuracy isn't established for V, where the error may be larger.", "The numerical error is about ±0.25 eV, mostly from the basis. That error's share from the basis isn't measured for this crystal, but is taken as 40% of the correction, and at least 0.25 eV."], "uncertainty_of_the_calculation": {"band gap": "0.25 eV"}}}, "run_times": {"this_calculation": ["G₀W₀@r²SCAN quasiparticle energies with their ground state (12 atoms, 32 k-points, 419 bands, 100 eV screening cutoff): 11 min on 4 vCPUs (Intel Xeon).", "G₀W₀@r²SCAN quasiparticle energies with their ground state (12 atoms, 64 k-points, 419 bands, 100 eV screening cutoff): 12 min on 16 vCPUs (Intel Xeon).", "G₀W₀@r²SCAN quasiparticle energies without the basis correction, with their ground state (12 atoms, 64 k-points, 419 bands, 100 eV screening cutoff): 3.6 min on 4 vCPUs (Intel Xeon).", "G₀W₀@r²SCAN quasiparticle energies with the basis correction, with their ground state (12 atoms, 64 k-points, 290 bands, 100 eV screening cutoff): 93 s on 4 vCPUs (Intel Xeon).", "r²SCAN single point with band energies (12 atoms, 60 k-points, bands at 12 k-points): 10 s on 4 vCPUs (Intel Xeon).", "r²SCAN+SOC single point with band energies (12 atoms, 60 k-points, with a search for the band edges over many further k-points): 78 s on 16 vCPUs (AMD EPYC).", "Together these used 4.6 vCPU-hours."]}}